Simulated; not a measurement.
{"formula": "Ti3Fe4Si4", "space_group": "Immm", "property": "altermagnetism and spin splitting", "method": {"name": "r²SCAN", "program": "The DFT code and BoltzTraP2 26.3.1", "known_error": "Its classing of a given order agreed with a second analysis for all 137 antiferromagnets in our tests, and r²SCAN overstated the largest splitting by 40% in the one metal that we set against photoemission (Yang et al., arXiv:2405.12575)."}, "notes": ["The remaining notes are on the crystal's structure and ground state.", "r²SCAN puts the magnetic metals Cr, Fe and Co too low in energy beside many of their compounds, so one that has been made can seem unstable, most of all where that element is among its competing phases.", "r²SCAN can give a metal moments that are too large, or that the real one lacks, and can choose the wrong order."], "caution": "Some of these results are doubtful; see the notes after them.", "values": {"is_altermagnet": true, "largest_spin_moment_within_a_sphere_μB": 2.09, "wave_type": "d", "mean_splitting_in_the_top_1_eV_of_filled_states_eV": 0.069, "mean_splitting_in_the_bottom_1_eV_of_empty_states_eV": 0.067, "largest_splitting_in_those_filled_states_eV": 0.437, "largest_spin_polarisation_of_a_current_percent": 28, "is_clearly_below_other_sorts_of_order": false, "best_other_order_less_best_altermagnet_meV_per_magnetic_atom": 2.0}, "structure": {"cell": {"a": 3.475, "b": 6.714, "c": 12.56}, "sites": [["Ti", "2a", 0, 0, 0], ["Ti", "4j", 0.5, 0, 0.3794], ["Fe", "8l", 0, 0.296, 0.326], ["Si", "4h", 0, 0.1882, 0.5], ["Si", "4i", 0, 0, 0.2213]], "relaxed_in": "r²SCAN", "starting_structure": "a guess, made by putting other elements into a known structure and scaling its cell"}, "ground_state": {"method": "r²SCAN", "program": "dft", "energy_above_hull_meV_per_atom": 77, "magnetic_order": "antiferromagnetic"}, "notes_on_the_results": {"notes": ["In the calculated order, spins are parallel out to 2.65 Å, and opposed in all of the Fe–Fe pairs at 2.74 Å and in none at 3.48 Å. The real crystal's pattern can be another.", "It is an altermagnet, of d-wave type. No translation or inversion takes one spin's atoms to the other's, but a twofold rotation does. So the two spins' bands are split, with a sign that changes across two surfaces through Γ. Of the orders that were searched, the best that isn't an altermagnet lies within 4 meV per Fe of it, which is too close to rank. That compares the best order of each sort on the structure and k-points of the search's rougher runs, and so leaves out what each gains by relaxing. An order that alternates from cell to cell is no altermagnet. For each of the 4 distinct ways to double the cell, the one that is most like this order was also run, with no atom moved from this order's own relaxed structure. The lowest of those, which alternates across the (011) planes, lies 29 meV per Fe higher. The energy that is given for the best other order counts the lowest of the doubled cells too.", "The splittings leave out spin–orbit coupling, and are between each band and the same band of the other spin at its k-point. A mean splitting is over a mesh of 1,009 k-points that is skewed to keep off the planes where symmetry allows no splitting. The largest splitting found in the top 1 eV of the filled states is 0.44 eV, between −0.10 and +0.34 eV from the Fermi level, at a point near k = (0.35, 0.19, 0.51). Bands are paired in order of energy, which understates a splitting where they cross. By BoltzTraP2, at 300 K and with one relaxation time for both spins, a current is polarised by up to 28%, one way roughly along [0 2 1] and the other way roughly along [0 2 −1]. Here k is in the reciprocal axes of the conventional cell.", "The remaining notes are on the crystal's structure and ground state.", "Against the structure on which the magnetic orders were first compared, the lowest one's relaxation strains the crystal by up to 3.1%."]}, "run_times": {"this_property": ["r²SCAN single point with band energies (11 atoms, 648 k-points, bands at 504 k-points, spin-polarised): 43 s on 16 vCPUs (AMD EPYC).", "BoltzTraP2, band interpolation and Boltzmann transport for one spin (11 atoms, 7 bands, 414 irreducible k-points): 2 s on 16 vCPUs (AMD EPYC).", "r²SCAN single point, 5 runs (spin-polarised): from 19 s (11 atoms, 480 k-points) to 1.8 min (22 atoms, 240 k-points) on 16 vCPUs, summing to 4.6 min.", "Together these used 86 vCPU-minutes."]}}